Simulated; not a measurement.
{"formula": "RbSmO2", "space_group": "R-3m", "property": "point defect", "of": {"defect": "interstitial H"}, "method": {"name": "HSE06 supercell at one k-point, with the atoms held where r²SCAN left them after a search in PBEsol, and corrected for its size", "program": "VASP 6.6.1, with our DFT code for the band gap and the permittivities, and pydefect 0.10.1 for the correction", "known_error": "Hydrogen's levels were 0.09 eV from measured ones on average in eight semiconductors, though in wide gaps it came out deep where a shallow state is also seen."}, "notes": ["Charges from +1 to −1 were calculated, in a supercell of 48 atoms whose images lie 9.9 Å apart. There, at one mean-value k-point, away from Γ, VASP relaxed ten defect structures with PBEsol, and then, with r²SCAN, the best at each charge that the defect held. A relaxation stops, often at its first step in the second functional, once it is predicted to gain under 4 meV more in the first or 8 meV in the second, and that gain is counted. One that runs out of steps may have up to 50 meV left. The size correction (after Kumagai and Oba) uses a static permittivity of 10.3 to 19.0 by axis.", "Only its likeliest places were calculated, so a lower one may have been missed. Only the nearest neighbours are listed, so longer bonds may be left out.", "The remaining notes are on the crystal's structure and ground state.", "Sm is calculated as trivalent, with its 4f electrons held in the core, so their moment and levels are left out. Its PAW file is pslibrary's, regenerated with an added f projector that was set by agreement with VASP.", "Sm's empty 4f level may really lie below the conduction band, and narrow the gap.", "The gap in r²SCAN is usually too narrow, unless a real 4f level lies inside it."], "caution": "Some of these results are doubtful; see the notes after them.", "values": {"host_band_gap_eV": 4.93, "stable_charges": [1, -1], "transition_levels": [{"charges": "+1/-1", "above_valence_band_eV": 3.61, "below_conduction_band_eV": 1.32}]}, "structure": {"cell": {"a": 3.582, "c": 19.619}, "sites": [["Rb", "3a", 0, 0, 0], ["Sm", "3b", 0, 0, 0.5], ["O", "6c", 0, 0, 0.2267]], "relaxed_in": "r²SCAN", "starting_structure": "a measured one from the Crystallography Open Database"}, "ground_state": {"method": "r²SCAN", "program": "our DFT code", "energy_above_hull_meV_per_atom": 0, "magnetic_order_without_4f_moments": "none"}, "notes_on_the_results": {"notes": ["VASP then ran HSE06 on four of the defect's structures and on the perfect cell, with the atoms held. Those are the states that were stable in r²SCAN or might become so, and the hybrid hasn't tested any other charge. The valence-band top is the perfect cell's highest level, moved by r²SCAN's step from its k-point to the true top, and the gap of 4.9 eV is HSE06's by our DFT code. The 4f electrons of Sm are held in the core, so any band edge, level or trapping that they would bring is left out.", "As the Fermi level rises through the gap, the defect's charge goes from +1 to −1. (+1/−1) lies 3.61 eV above the valence-band top and 1.32 eV below the conduction-band bottom. It takes more than one electron at once (negative U), and there the charge 0 lies 1.18 eV higher.", "Counting from the valence-band top, the study from r²SCAN's energies, in the same gap, has (+1/−1) at 3.53 eV.", "At a charge of +1, it has 1 O at 0.96 Å. At a charge of −1, it has 1 Sm at 2.11 Å, 3 Rb at 2.36 Å and 3 O at 2.56 Å.", "HSE06 often makes so wide a gap too narrow, by a few tenths of an eV or, in the widest, by over 2 eV, so levels may lie further from one edge or both than is given, and one just inside the true gap may be missed.", "Another form of this crystal is 1 meV per atom lower, so this one may be unstable to a distortion that this supercell can't hold."]}, "run_times": {"this_property": ["Our DFT code, r²SCAN single point (4 atoms, 196 k-points): 5 s on 4 vCPUs (Intel Xeon).", "Our DFT code, HSE06 single point with band energies (4 atoms, 81 k-points, bands at 3 k-points): 22 s on 16 vCPUs (Intel Xeon).", "Our DFT code, r²SCAN single point with band energies (4 atoms, 256 k-points, bands at 4 k-points): 4 s on 4 vCPUs (Intel Xeon).", "Our DFT code, r²SCAN DFPT Γ-point phonons, permittivity and Born charges with their ground state (4 atoms, 196 k-points, 256-point k-mesh for the field's response in a reduced basis, 672-point k-mesh for the sum of the electric susceptibility): 3.6 min on 4 vCPUs (Intel Xeon).", "pydefect, finite-size charge corrections, 17 runs: 2 to 3 s each on 4 vCPUs, summing to 38 s.", "Its runs, timed or not, include those on the perfect crystal, and the semilocal search for the defect's structures."]}}